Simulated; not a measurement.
{"formula": "Fe5O7", "space_group": "Cm", "property": "infrared spectrum", "method": {"name": "PBEsol+U (U = 3.5 eV on Fe), from the harmonic vibrations at Γ and the Born charges", "program": "dft", "known_error": "In our tests of r²SCAN on 200 measured infrared and Raman lines of 41 crystals, half of the frequencies were within 1.6% and nine in ten within 7%, soft ones worst, but no intensity was compared with a measurement; none of those tests was in PBEsol+U."}, "notes": ["By symmetry, the optical modes are 22A′ + 11A″, seen in both Raman and infrared spectra.", "The lines are at their harmonic, transverse frequencies. Stability away from Γ wasn't calculated. Only some are described one by one, mostly the strongest. Intensities are areas, averaged over directions and for a mole of the formula as it's written. A relative one has the largest as 100. Brackets give the direction of the field that is absorbed. Only the main shares of the kinetic energy are given. A line with no motion named may still stretch bonds.", "The remaining notes are on the crystal's structure and ground state.", "In our tests on oxides, the gap in r²SCAN with a U missed measured ones by 0.5 eV on average, and was about as often too wide as too narrow.", "r²SCAN+U can choose the wrong magnetic order, or give one to a crystal that really has none.", "With a U, an order of the d orbitals can distort a crystal far more than it really does."], "caution": "Some of these results are doubtful; see the notes after them.", "values": {"infrared_active_lines": 33, "strongest_line_cm-1": 265, "its_intensity_km_per_mol": 2686, "total_intensity_km_per_mol": 13223, "highest_polar_longitudinal_frequency_cm-1": 654, "lines": [{"frequency_cm-1": 24, "symmetry": "A″ (∥ b)", "relative_intensity": 1, "raman_active": true, "kinetic_energy": "Fe 68%, O 32%"}, {"frequency_cm-1": 214, "symmetry": "A″ (∥ b)", "relative_intensity": 60, "raman_active": true, "kinetic_energy": "O 68%, Fe 32%", "motion": "stretches Fe–O"}, {"frequency_cm-1": 263, "symmetry": "A′ (⊥ b)", "relative_intensity": 25, "raman_active": true, "kinetic_energy": "Fe 63%, O 37%"}, {"frequency_cm-1": 265, "symmetry": "A″ (∥ b)", "relative_intensity": 100, "raman_active": true, "kinetic_energy": "O 78%, Fe 22%", "motion": "stretches Fe–O"}, {"frequency_cm-1": 314, "symmetry": "A′ (⊥ b)", "relative_intensity": 24, "raman_active": true, "kinetic_energy": "O 77%, Fe 23%", "motion": "stretches Fe–O"}, {"frequency_cm-1": 344, "symmetry": "A′ (⊥ b)", "relative_intensity": 45, "raman_active": true, "kinetic_energy": "Fe 61%, O 39%"}, {"frequency_cm-1": 370, "symmetry": "A′ (⊥ b)", "relative_intensity": 21, "raman_active": true, "kinetic_energy": "O 75%, Fe 25%", "motion": "stretches Fe–O"}, {"frequency_cm-1": 387, "symmetry": "A′ (⊥ b)", "relative_intensity": 24, "raman_active": true, "kinetic_energy": "O 62%, Fe 38%", "motion": "stretches Fe–O"}, {"frequency_cm-1": 425, "symmetry": "A′ (⊥ b)", "relative_intensity": 20, "raman_active": true, "kinetic_energy": "O 92%", "motion": "stretches Fe–O"}, {"frequency_cm-1": 633, "symmetry": "A′ (⊥ b)", "relative_intensity": 9, "raman_active": true, "kinetic_energy": "O 93%", "motion": "stretches Fe–O"}], "all_absorbing_lines_cm-1": [24, 108, 127, 133, 135, 149, 156, 201, 214, 221, 246, 248, 263, 265, 312, 314, 322, 323, 329, 333, 344, 361, 370, 387, 403, 425, 445, 479, 492, 519, 552, 583, 633], "their_relative_intensities": [1, 4, 0, 7, 0, 9, 7, 15, 60, 9, 19, 16, 25, 100, 6, 24, 2, 13, 0, 17, 45, 0, 21, 24, 8, 20, 8, 1, 5, 10, 1, 3, 9]}, "structure": {"cell": {"a": 9.618, "b": 2.882, "c": 8.766, "beta": 105.06}, "sites": [["Fe", "2a", 0, 0, 0], ["Fe", "2a", 0.1067, 0, 0.4028], ["Fe", "2a", 0.2171, 0, 0.826], ["Fe", "2a", 0.4116, 0, 0.5965], ["Fe", "2a", 0.8072, 0, 0.2221], ["O", "2a", 0.062, 0, 0.6267], ["O", "2a", 0.1435, 0, 0.1955], ["O", "2a", 0.369, 0, 0.0422], ["O", "2a", 0.4572, 0, 0.3697], ["O", "2a", 0.6069, 0, 0.9083], ["O", "2a", 0.7632, 0, 0.4692], ["O", "2a", 0.844, 0, 0.7705]], "relaxed_in": "r²SCAN+U (U = 2.5 eV on Fe)", "starting_structure": "a calculated one from the Materials Project"}, "ground_state": {"method": "r²SCAN+U", "program": "dft", "energy_above_hull_meV_per_atom": 126, "magnetic_order": "ferrimagnetic"}, "notes_on_the_results": {"notes": ["Perturbation theory here doesn't take r²SCAN+U with spin, so the crystal was relaxed again in PBEsol+U, with a U of 3.5 eV on Fe. These results are for that crystal, and the structure that is given is the one from which it began. The new cell is 1.0% smaller, and its gap on the k-mesh is 0.39 eV.", "The Born charges, as means over directions and each element's atoms, are 3.70 for Fe and −2.64 for O.", "In this method a strain lowers the structure's energy, so it is mechanically unstable, and these values are for it undistorted.", "The remaining notes are on the crystal's structure and ground state.", "The crystal's relaxation began in space group C2/m with 12 atoms in the primitive cell, and didn't keep that symmetry."]}, "run_times": {"this_property": ["PBEsol+U single point, 4 runs (12 atoms, spin-polarised): from 7 s (60 k-points, light settings) to 20 s (80 k-points) on 4 vCPUs (AMD EPYC), summing to 48 s.", "PBEsol+U single point, 2 runs (12 atoms, spin-polarised): 31 s (400 k-points) and 66 s (480 k-points) on 16 vCPUs.", "PBEsol+U search for the lowest filling of the orbitals, 2 runs (12 atoms, 25 k-points, spin-polarised, light settings): 7 to 13 s each on 4 vCPUs (AMD EPYC).", "PBEsol+U relaxation (12 atoms, 160 k-points, spin-polarised, 7 steps): 2.0 min on 16 vCPUs (AMD EPYC).", "PBEsol+U single point with band energies, 2 runs (12 atoms, 400 k-points, spin-polarised): 33 s (bands at 266 k-points) and 39 s (bands at 28 k-points) on 16 vCPUs.", "PBEsol+U DFPT Γ-point phonons, permittivity and Born charges with their ground state (12 atoms, 225 k-points, 384-point k-mesh for the field's response in a reduced basis, spin-polarised): 19 min on 16 vCPUs (AMD EPYC).", "Together these used 6.6 vCPU-hours."]}}